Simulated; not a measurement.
{"film": "amorphous In–Zn oxide (In:Zn = 1:3)", "defect": "one added H", "method": "Plane-wave PAW DFT in VASP 6.6.1, with the potentials In_d, Ga_d_GW, Zn, O and H, at 450 eV, in a periodic amorphous cell of about 72 metal atoms, made self-consistent at the one k-point (¼, ¼, ¼). Each run begins with a rough one in PBEsol, which in a charged cell gives a BRMIX warning, as it starts from neutral atoms. Every run is a single point at a structure that r²SCAN relaxed in our DFT code, in a cell that a learned potential had quenched. A defect's structure is a minimum from a search about one site. It needn't be the lowest there, nor its charge the stable one. The cell has one defect for about 100 O, and a uniform background cancels any charge. Its O are matched to the perfect film's by the least movement, which also names any vacant site, and a distance from the defect is from the nearest of that site and its H. r²SCAN and LAK are meta-GGAs, and HSE06 is a screened hybrid. A quadrupole coupling, as NMR sees it, is C_Q = eQV_zz/h, where V_zz is the largest principal value in size of the electric field gradient at the nucleus, with the atoms at rest and no spin. η is that tensor's asymmetry, from 0 to 1, and near 1 the sign of C_Q means little. Q is 2.85783 for ²H, −25.58 for ¹⁷O, 772 for ¹¹⁵In, 107 for ⁷¹Ga and 122 for ⁶⁷Zn, in mb (Pyykkö, Mol. Phys. 116, 1328, 2018), the last good to 8%. The cores are frozen, so their polarisation is left out. The atoms described are any H, any hydroxyl's O, the nearest metal to any H on metal and, where electrons are trapped, the nearby metal or pair of metals whose spheres gain most s electrons in r²SCAN. Beside an H, those must also match the metals that hold the electrons in our DFT code. If that leaves no O or no metal, the most changed one is added, which is that within 4 Å whose 1s level the defect moves most, up or down. In, Ga and Zn count as bonded to O within 2.65, 2.35 and 2.5 Å, and to H within 2.45, 2.2 and 2.25, and H to O within 1.3.", "film's_making": "The film is modelled by 7 cubic, periodic and stoichiometric cells of 153 atoms, with no surface and no hydrogen of their own. A learned potential cooled each from a melt, at 30 K/ps from 1,900 to 700 K, at no pressure. Most compositions were cooled more slowly, but those like this one then tend to crystallise. 3 more of this film's cells were dropped for beginning to crystallise. r²SCAN relaxed the cells to zero pressure, though a cube keeps a shear stress of about 1 GPa, and aged them: it put a vacancy (neutral, and +2) or a proton at each O, or a hydride beside each metal atom, relaxed, undid that and relaxed again, and kept any form that was over 0.04 eV lower with no O–O or metal–metal bond. A wider search can still find lower ones. A sputtered or ALD film isn't made so, and its structure may differ.", "known_errors": "Against PySCF's r²SCAN with all electrons in 11 small molecules, the gradients at In, Ga and Zn were on average 10 to 12% too small with the usual potentials, and 2 to 4% with semicore ones, which free the next s and p shells. With either they were about 4% too small at O, and 3% too large at H. In four cells of amorphous InGaZnO₄, semicore potentials raised In's by 10%, Ga's by 9% and Zn's by 4%. No value here is corrected for that. In five defects' cells with the usual potentials, a cutoff of 600 eV or four k-points moved an element's in r²SCAN by under 1% on average. No larger cell was tried, and no second code has repeated a film.", "lab_check": "Against seven measured couplings of Zn, Ga and O in crystalline oxides and hydroxides, r²SCAN's median miss was 20%, which misses our bar of 15%, LAK's 20% and HSE06's 18%. r²SCAN's were 20 to 26% too small at three Ga, 43% at the one Zn, and up to 17% too large at three O. With semicore potentials, which we tried afterwards, its median miss was 18%. We found none at In or H, or in a film.", "series": "Quadrupole couplings: added H atoms in amorphous In–Zn oxide (In:Zn = 1:3)", "cell": {"name": "cell 6, site 146", "atoms_with_no_defect": "In18 Zn54 O81", "side_Å": 12.46, "film's_density_g/cm³": 6.03}, "charge": "+1", "hydrogen_is": "a hydroxyl", "atoms_within_4_Å_of_the_defect_or_described_below,_by_their_numbers_in_this_cell,_xyz_in_Å": "H 153: 0.00 0.00 0.00; O 150: 0.17 -0.83 0.48; O 127: -0.60 1.43 -1.20; Zn 25: 1.04 -1.73 -1.17; Zn 67: -1.19 2.08 0.58; Zn 21: -1.63 -0.21 -1.87; Zn 37: -1.64 -1.37 1.32; In 7: 0.86 -0.14 2.43; O 83: 2.10 -0.20 -1.66; O 146: 0.20 1.84 1.95; Zn 27: 1.14 1.45 -2.06; O 122: -2.61 -0.95 -0.32; O 79: -0.45 -1.60 -2.49; O 119: 2.89 0.29 1.63; O 108: -1.31 -0.63 3.03; Zn 30: 3.36 0.34 -0.28; Zn 70: -3.70 0.56 0.03; O 82: -2.93 2.32 -0.35; O 149: 1.91 -3.37 -0.58; O 89: 1.84 -2.06 2.81", "nuclei": [{"nucleus": "²H of atom 153", "is": "a hydroxyl's H", "neighbours_(and_how_many_O_each_metal_has)": "nearest O at 0.979 and 1.96 Å; its O has Zn at 2.06 Å (4 O), Zn at 2.07 Å (4 O), In at 2.18 Å (6 O)", "C_Q_MHz": {"r²SCAN": 0.252, "LAK": 0.25, "HSE06": 0.253}, "η": {"r²SCAN": 0.05, "LAK": 0.06, "HSE06": 0.05}}, {"nucleus": "¹⁷O of atom 150", "is": "a hydroxyl's O", "neighbours_(and_how_many_O_each_metal_has)": "Zn at 2.06 Å (4 O), Zn at 2.07 Å (4 O), In at 2.18 Å (6 O); H at 0.979 Å", "from_the_defect_Å": 0.98, "in_the_perfect_film": "Zn at 1.91 Å (4 O), Zn at 1.91 Å (4 O), In at 2.05 Å (6 O)", "moved_from_there_Å": 0.3, "in_the_perfect_film_in_r²SCAN": {"C_Q_MHz": 4.07, "η": 0.72}, "C_Q_MHz": {"r²SCAN": -5.66, "LAK": -6.05, "HSE06": -5.67}, "η": {"r²SCAN": 0.53, "LAK": 0.46, "HSE06": 0.55}}, {"nucleus": "⁶⁷Zn of atom 37", "is": "the most changed metal within 4 Å", "neighbours": "O at 1.89, 1.93, 1.96 and 2.06 Å; nearest metal Zn at 2.68 Å", "from_the_defect_Å": 2.51, "in_the_perfect_film": "O at 1.91, 1.92, 1.97 and 1.99 Å; nearest metal Zn at 2.67 Å", "moved_from_there_Å": 0.1, "in_the_perfect_film_in_r²SCAN": {"C_Q_MHz": 22.3, "η": 0.12}, "C_Q_MHz": {"r²SCAN": 29.9, "LAK": 30.4, "HSE06": 30.4}, "η": {"r²SCAN": 0.58, "LAK": 0.58, "HSE06": 0.61}}], "other_atoms_within_4_Å": {"columns": "the atom (and its neighbours), its distance from the defect in Å, C_Q in MHz in the perfect film in r²SCAN, the same here in r²SCAN, LAK and HSE06, and η here in r²SCAN", "rows": ["O 127 (InZn3) 1.96 0.73 0.96 0.99 0.95 0.76", "Zn 25 (4 O) 2.33 -10.2 18.7 19.2 19.4 0.69", "Zn 67 (4 O) 2.46 48.3 51.3 52.3 51.5 0.17", "Zn 21 (4 O) 2.49 12.1 -15.5 -15.7 -16.0 0.76", "In 7 (6 O) 2.58 -205 159 157 165 0.53", "O 83 (Zn4) 2.69 -1.99 -2.29 -2.24 -2.32 0.34", "O 146 (InZn3) 2.69 2.93 3.19 3.01 3.30 0.50", "Zn 27 (4 O) 2.77 7.4 5.2 5.2 5.4 0.40", "O 122 (Zn4) 2.80 1.93 1.77 1.67 1.82 0.66", "O 79 (Zn4) 2.99 -1.49 -1.88 -1.84 -1.93 0.29", "O 119 (In2Zn2) 3.33 1.08 1.15 1.08 1.22 0.70", "O 108 (InZn3) 3.36 3.32 3.56 3.38 3.71 0.64", "Zn 30 (4 O) 3.39 15.1 14.9 15.3 15.1 0.35", "Zn 70 (4 O) 3.74 -14.6 13.5 13.8 13.7 0.82", "O 82 (In2Zn2) 3.76 1.12 -0.94 -0.79 -1.11 0.86", "O 149 (InZn3) 3.92 -2.76 -2.73 -2.61 -2.88 0.47", "O 89 (In3Zn) 3.94 -2.01 -2.14 -1.91 -2.36 0.37"]}, "run_times": ["r²SCAN ground state, with core levels and field gradients, in VASP, 2 runs (153 to 154 atoms): 509 to 536 s each on 16 vCPUs (Intel Xeon).", "LAK ground state, with core levels and field gradients, in VASP (154 atoms): 1,242 s on 16 vCPUs (Intel Xeon).", "HSE06 ground state, with core levels and field gradients, in VASP (154 atoms): 2,868 s on 16 vCPUs (AMD EPYC)."]}